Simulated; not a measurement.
{"formula": "SrTiO3", "space_group": "Imma", "property": "point defect", "of": {"defect": "Ti vacancy"}, "method": {"name": "r²SCAN supercell at one k-point, searched from several starting structures in PBEsol, corrected for its size, and set against HSE06's band edges", "program": "VASP 6.6.1, with our DFT code for the band edges and the permittivity, and pydefect 0.10.1 for the correction"}, "notes": ["Charges from +2 to −4 were calculated, in a supercell of 60 atoms whose images lie 9.6 Å apart. There, at one mean-value k-point, away from Γ, VASP relaxed 47 defect structures with PBEsol, and then, with r²SCAN, the best at each charge that the defect held. A relaxation stops, often at its first step in the second functional, once it is predicted to gain under 4 meV more in the first or 8 meV in the second, and that gain is counted. One that runs out of steps may have up to 50 meV left. The size correction (after Kumagai and Oba) uses a static permittivity taken as over 200. In our DFT code's perturbation theory with r²SCAN a polar vibration is imaginary, at 91i cm⁻¹, so the crystal has no static permittivity of its own, and that vibration is taken as real and very soft.", "At a charge of −2 or above, the vacancy's holes can bond the anions around it in many ways. So further starting structures brought those anions together, or moved one towards the empty site. The most promising new structures, if any, were also relaxed in r²SCAN, and count where it finds them clearly lower. A still lower one isn't ruled out.", "Only the nearest neighbours are listed, so longer bonds may be left out. In such a compound of Ti, HSE06's gap may be too wide as well as too narrow, and the levels' depths err with it. The edges' error also passes into the formation energies of charged states, and of those with a shallow or localised carrier.", "The remaining notes are on the crystal's structure and ground state.", "The gap in r²SCAN is typically 20 to 30% too narrow, by our tests."], "caution": "Some of these results are doubtful; see the notes after them.", "structure": {"cell": {"a": 5.522, "b": 7.805, "c": 5.53}, "sites": [["Sr", "4e", 0, 0.25, 0.5003], ["Ti", "4a", 0, 0, 0], ["O", "4e", 0, 0.25, 0.0228], ["O", "8g", 0.25, 0.5115, 0.25]], "relaxed_in": "r²SCAN", "starting_structure": "a calculated one from the Open Quantum Materials Database"}, "values": {"host_band_gap_eV": 3.38, "stable_charges": [2, 1, -4], "further_charges_may_be_stable": true, "transition_levels": [{"charges": "+2/+1", "above_valence_band_eV": 0.9, "below_conduction_band_eV": 2.49}, {"charges": "+1/-4", "above_valence_band_eV": 1.07, "below_conduction_band_eV": 2.31}], "formation_energy_with_fermi_level_at_valence_band_top_eV": {"+2": 3.38, "+1": 4.28, "0": 5.37, "-1": 6.75, "-2": 8.35, "-4": 9.65}, "formation_energy_with_fermi_level_in_mid_gap_eV": 2.89, "growth_for_these_energies": {"favours_the_defect": "most", "chemical_potentials_from_elements_at_0_K_eV": {"Ti": -8.86}, "in_equilibrium_with": ["O₂ gas at 1000 K and 1 bar", "solid Sr₄Ti₃O₁₀ from the Materials Project"]}, "opposite_growth": {"chemical_potentials_from_elements_at_0_K_eV": {"Ti": -0.28}, "in_equilibrium_with": ["solid Sr₄Ti₃O₁₀ from the Materials Project", "solid Ti₂O from the Materials Project"], "adds_to_formation_energy_eV": 8.58}, "unpaired_electrons": {"+2": 0, "+1": 1, "-4": 0}, "capture_of_a_carrier": {"charge_before": 1, "captures": "electron", "zero_phonon_line_eV": 2.29, "relaxation_energy_eV": 1.11, "mean_phonon_energy_meV": 95, "huang_rhys_factor": 11.7, "classical_barrier_to_nonradiative_capture_eV": 0.32, "emission_peak_if_radiative_eV": 1.18, "emission_width_at_300_K_eV": 0.78}}, "ground_state": {"method": "r²SCAN", "program": "our DFT code", "energy_above_hull_meV_per_atom": 0, "magnetic_order": "none"}, "notes_on_the_results": {"notes": ["By its imaginary polar vibration the perfect crystal would distort at 0 K, and these numbers are for the undistorted form.", "Aligned by the mean electrostatic potential, HSE06's valence-band top lies 0.70 eV below r²SCAN's, and its conduction-band bottom 0.40 eV above r²SCAN's, whose gap is 2.28 eV with the supercell's settings. Unless it is said below, a deep level stays put while those edges move, so its depth changes by that edge's shift.", "The level (+1/−4) takes more than one electron at once (negative U), and there the charge 0 lies 0.02 eV higher, −1 lies 0.33 eV higher, −2 lies 0.85 eV higher and −3 lies 0.56 eV higher with its hole self-trapped (and its self-interaction taken out).", "At a charge of −4, its 6 nearest O (at first 1.96 Å away) move about 0.15 Å outwards. At a charge of +1, with one unpaired electron and 83% of the atoms' spin on three O, one O atom nearby moves 1.6 Å towards the site, and then has 2 O at 1.36 Å. At a charge of +2, one O atom nearby moves 1.9 Å, into the empty site, and then has 2 O at 1.39 to 1.54 Å, while one other O atom moves 1.4 Å, and 4 atoms have between them formed 3 O–O bonds of 1.39 to 1.54 Å.", "At a charge of +1 the defect can capture an electron from the conduction-band bottom, which frees 2.29 eV. The atoms then move, by 2.2 amu^½ Å in mass-weighted distance, and give 1.11 eV to phonons, so the emission peaks at 1.18 eV. Of that relaxation, 0.39 eV is the correction for the cell's size, mostly for the ions' polarisation beyond it. The motion and its forces are only those within the cell. By the forces that set off that motion, the phonons' mean energy is 95 meV, and so the Huang–Rhys factor is 12. That makes the band 0.76 eV wide at half its height in the cold, and 0.78 eV at 300 K. The two states' parabolas cross 0.32 eV up, which is the classical barrier to capture without light. Any error in HSE06's gap passes into these energies. This capture is at the level (+1/0), 1.09 eV above the valence-band top and 2.29 eV below the conduction-band bottom. That isn't among the levels above, since the state at a charge of 0 misses being stable by 0.02 eV where it comes nearest. In that state, one O atom nearby moves 1.6 Å, and then has 2 O at 1.45 Å. Stiff modes rule the phonons' mean energy, so the Huang–Rhys factor is a lower bound. In our tests in GaN, this method's emission peaks were 0.15 to 0.9 eV too low.", "With the Fermi level at the valence-band top, the formation energy is 9.14 eV at a charge of −3. By these runs that charge is never stable.", "O₂ is taken as no richer than at 1000 K and 1 bar, and all else is at 0 K. With the Fermi level less than 0.97 eV below the conduction-band bottom its energy is below zero, so it would form until it had pushed the Fermi level back.", "The remaining notes are on the crystal's structure and ground state.", "The crystal's relaxation began in space group Pnma with 20 atoms in the primitive cell, and ended within 0.03 Å of the higher symmetry of space group Imma."], "on_the_method": {"known_error": "This sort of defect wasn't checked systematically, but donors' levels deeper than 0.1 eV were 0.4 eV from measured ones on average, and anion vacancies' 0.6 eV; formation energies were 0.5 eV off for Schottky and Frenkel pairs, nearly all in halides, and a like calculation of neutral oxygen vacancies was 0.8 eV off."}}, "run_times": {"this_property": ["Our DFT code, r²SCAN single point, 2 runs (10 atoms): 5 s (4×4×4 k-mesh) and 11 s (300 k-points) on 4 vCPUs (Intel Xeon).", "Our DFT code, HSE06 single point with band energies (10 atoms, 4×4×4 k-mesh, bands at 4 k-points): 26 s on 16 vCPUs (Intel Xeon).", "Our DFT code, r²SCAN single point with band energies (10 atoms, 6×6×6 k-mesh, bands at 4 k-points): 8 s on 4 vCPUs (Intel Xeon).", "Our DFT code, r²SCAN DFPT Γ-point phonons, permittivity and Born charges with their ground state (10 atoms, 5×5×5 k-mesh, further k-points of its own for the field's response): 18 s on 16 vCPUs (AMD EPYC).", "pydefect, finite-size charge corrections, 45 runs: 1 to 4 s each on 4 vCPUs, summing to 96 s.", "Its runs, timed or not, include those on the perfect crystal, and any on an element, but not those behind its hull of competing phases."]}}